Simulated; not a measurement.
{"material": "amorphous Ti₅₆Ta₁₈Si₁₄Zr₁₂", "nominal_atomic_percent": {"Si": 14.0, "Ta": 18.0, "Ti": 56.0, "Zr": 12.0}, "how_its_cells_were_made": "The learned potential PET-MAD-S 1.6 cooled 6 melts of about 100 atoms (starting temperature 2300 to 2700 K) at 26 to 30 K/ps, with its pressure corrected to DFT's, to 45% of their starting temperature, and then to 300 K in a few ps. VASP, in r²SCAN at one k-point, without spin, then relaxed each glass's atoms and volume at 0 K. So fast a quench leaves more disorder than a real glass has, and the composition may really crystallise or unmix.", "cell": "Number 5 of 6. One cell's values scatter about the glass's.", "atoms_in_the_cell": {"Si": 14, "Ta": 18, "Ti": 56, "Zr": 12}, "structure": {"method": "A learned potential's quench, relaxed in r²SCAN by VASP.", "cubic_cell_side_angstrom": 12.077, "positions_angstrom": {"Si": [[11.71, 7.69, 6.34], [4.91, 9.11, 10.76], [9.58, 4.71, 7.85], [0.07, 1.55, 8.81], [1.62, 6.52, 5.21], [8.92, 7.91, 11.92], [8.47, 3.47, 11.63], [3.3, 11.03, 2.79], [6.99, 8.27, 4.89], [10.17, 10.22, 3.57], [4.0, 5.47, 11.57], [0.91, 10.24, 0.05], [9.48, 11.52, 11.43], [8.07, 10.74, 7.19]], "Ta": [[3.68, 5.29, 3.73], [0.0, 9.29, 8.37], [5.31, 3.71, 7.82], [2.35, 8.55, 3.59], [9.58, 9.14, 5.94], [8.13, 5.52, 1.06], [0.07, 10.39, 5.43], [3.45, 6.9, 1.58], [2.44, 10.24, 9.99], [8.46, 0.38, 9.12], [2.87, 10.88, 5.31], [7.49, 10.89, 4.26], [9.37, 2.68, 1.86], [11.1, 0.61, 3.33], [5.58, 1.54, 9.37], [4.69, 11.79, 11.07], [0.83, 2.59, 11.23], [10.68, 11.58, 7.72]], "Ti": [[6.06, 5.75, 5.95], [7.84, 3.66, 6.14], [10.95, 4.19, 0.23], [5.19, 3.22, 4.96], [10.08, 7.13, 8.2], [7.36, 4.34, 3.5], [4.08, 2.43, 2.56], [3.48, 9.57, 0.78], [7.6, 1.56, 3.81], [11.71, 7.89, 10.74], [4.35, 2.57, 11.83], [11.56, 7.95, 3.74], [4.71, 6.31, 8.95], [10.23, 1.91, 10.56], [8.77, 11.9, 1.87], [5.36, 4.74, 1.51], [10.79, 6.81, 1.2], [1.01, 7.98, 1.18], [10.57, 9.7, 0.89], [7.34, 5.75, 8.34], [0.15, 1.31, 5.79], [6.3, 4.57, 10.69], [5.88, 7.18, 0.22], [1.98, 3.58, 4.77], [3.34, 5.07, 6.6], [10.04, 5.25, 3.13], [11.86, 11.51, 10.24], [1.08, 5.59, 11.47], [5.62, 10.14, 6.16], [1.39, 3.28, 7.49], [5.97, 6.79, 3.0], [7.12, 8.25, 7.46], [7.41, 1.04, 11.52], [11.4, 0.68, 0.73], [1.47, 11.66, 7.7], [0.77, 10.57, 2.62], [2.06, 8.85, 6.63], [4.31, 8.85, 8.26], [10.12, 2.89, 4.6], [4.97, 0.25, 4.48], [9.53, 0.12, 5.47], [3.44, 1.72, 6.66], [6.32, 10.65, 9.05], [2.06, 0.96, 3.8], [6.68, 2.65, 1.4], [7.01, 7.68, 10.09], [4.15, 11.62, 7.83], [7.96, 3.02, 9.11], [9.25, 5.66, 10.45], [10.07, 2.28, 7.43], [2.71, 1.11, 9.59], [11.57, 4.21, 9.38], [2.48, 4.1, 1.23], [5.35, 9.47, 3.14], [0.84, 5.75, 2.82], [2.74, 7.63, 10.8]], "Zr": [[8.93, 6.35, 5.57], [5.63, 12.02, 1.75], [2.99, 4.04, 9.61], [8.54, 8.18, 2.65], [1.3, 6.55, 8.33], [11.64, 4.86, 6.05], [7.14, 10.03, 0.1], [0.27, 2.95, 2.51], [2.33, 0.52, 0.63], [6.68, 1.0, 6.67], [4.28, 7.62, 5.46], [9.27, 9.48, 9.53]]}}, "density": {"method": "The volume that VASP's r²SCAN gave after the learned potential's quench.", "known_error": "Against 31 measured amorphous metals it was 3% high on average, and its root-mean-square error in a change was 9%.", "g_per_cm3": 7.0}, "resistivity": {"method": "Calculated by the Kubo–Greenwood formula, in r²SCAN without spin, by our plane-wave PAW DFT code, at 500 eV on a shifted 3×3×3 mesh. The formula's delta function is broadened to a half-width of 0.1 eV at 1/e of its height. The conductivity is averaged over the axes. The structure is VASP's relaxed one, with no thermal motion, so the temperature enters only by the Fermi function. Spin–orbit coupling, localisation beyond the cell, and a real sample's impurities, voids and surfaces are left out.", "known_error": "It narrowly missed our bar on 93 measured amorphous metals with under 40% of Mn, Fe and Co. It was about 10% low on average, and the root-mean-square error of the logarithm was 26% (32% among films), against 53% for one constant. By a split made afterwards, the 71 that are based on transition metals give 21% against 28%, with 83% of clearly different pairs in the right order, where our bar is 85%. All ten that measure over 300 µΩ cm came out at 0.4 to 0.7 of that. Only one of the 93 held nitrogen, and none was a boride or phosphide of an early transition metal.", "at_300_k_microohm_cm": 176.0, "at_other_broadenings_microohm_cm": {"0.05 eV": 180.0, "0.2 eV": 173.0, "0.4 eV": 171.0}, "notes_on_the_results": {"cautions": ["Among the checked alloys that were calculated at 100 to 200 µΩ cm, one constant did as well as this method (22%), so a small difference from another such alloy may not be real."]}}, "density_of_states": {"method": "Our sums over the same levels, in r²SCAN without spin, by our plane-wave PAW DFT code, each broadened by exp(−x²/s²) with s = 0.15 eV, and counting both spins.", "known_error": "It wasn't checked against measurements. A measured Sommerfeld coefficient is larger than the bare one, by the electrons' coupling to vibrations and spins.", "at_the_fermi_level_per_ev_and_atom": 1.0}, "run_times": ["r²SCAN ground state and Kubo–Greenwood sums in our DFT code (100 atoms): 315 s on 16 vCPUs (AMD EPYC)."]}